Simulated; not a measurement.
{"formula": "Pt3SnBi2", "space_group": "Cmcm", "property": "Bader charges", "method": {"name": "r²SCAN, with Bader's analysis of the density", "program": "our DFT code", "known_error": "In our tests on over 100 crystals, our DFT code's and VASP's mean charges of an element differed by 0.01 e in the median, and by about 0.3 e at most, in perchlorates, where our DFT code's match a calculation with all the electrons."}, "notes": ["A Bader charge is not an oxidation state: in a salt it's usually smaller, and in an alloy it also counts how the atoms share the space.", "Our own script averages the atoms' charges, and gives any maximum of the density on a bond between two like atoms of a non-metal or metalloid to those atoms.", "Electrons between the atoms, as in an electride, count as an atom's unless the density has a maximum there.", "The values leave out spin–orbit coupling."], "structure": {"cell": {"a": 12.929, "b": 7.416, "c": 5.543}, "sites": [["Pt", "4a", 0, 0, 0], ["Pt", "8e", 0.3455, 0, 0], ["Sn", "4c", 0, 0.3291, 0.25], ["Bi", "8g", 0.1686, 0.835, 0.25]], "relaxed_in": "r²SCAN", "starting_structure": "a calculated one from the Alexandria database"}, "values": {"mean_charges_e": {"Pt": -0.77, "Sn": 0.93, "Bi": 0.69}, "mean_basin_volumes_Å3": {"Pt": 22.4, "Sn": 18.9, "Bi": 23.4}}, "ground_state": {"method": "r²SCAN", "program": "our DFT code", "energy_above_hull_meV_per_atom": 16, "magnetic_order": "none"}, "run_times": {"this_property": ["Our DFT code, r²SCAN single point with Bader charges (12 atoms, 320 k-points): 52 s on 4 vCPUs (AMD EPYC)."]}}